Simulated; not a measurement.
{"formula": "Sr2Pd6SnP", "space_group": "R-3m", "property": "electric field gradients and quadrupole couplings", "method": {"name": "r²SCAN", "program": "dft", "known_error": "In our tests on 74 crystals, 83 quadrupole couplings of various elements lay typically 10% from the measured ones, and within 25% four times in five, though small ones can be far off."}, "notes": ["The gradients are for atoms at rest. Vzz is the tensor's principal value of largest size. A coupling is the size of eQVzz/h, for the isotope's tabulated quadrupole moment Q (Stone, IAEA, INDC(NDS)-0833, 2021).", "Spin–orbit coupling is left out, which can move the gradients at and beside Sn. In our tests it moved some heavy elements' by next to nothing, and Bi's in Bi₂Se₃ by over half."], "caution": "Some of these results are doubtful; see the notes after them.", "structure": {"cell": {"a": 6.394, "c": 18.202}, "sites": [["Sr", "6c", 0, 0, 0.2743], ["Pd", "18h", 0.1456, 0.8544, 0.1137], ["Sn", "3a", 0, 0, 0], ["P", "3b", 0, 0, 0.5]], "relaxed_in": "r²SCAN", "starting_structure": "a calculated one from the Alexandria database"}, "values": {"sites": {"Sr": {"Vzz_1e21_V_per_m2": 1.09, "asymmetry": 0.0, "Vzz_axis": "along c", "isotope": "87Sr", "quadrupole_coupling_size_MHz": 8.01, "highest_NQR_line_MHz": 1.33}, "Pd": {"Vzz_1e21_V_per_m2": null}, "Sn": {"Vzz_1e21_V_per_m2": -23.8, "asymmetry": 0.0}, "P": {"Vzz_1e21_V_per_m2": 2.99, "asymmetry": 0.0}}}, "ground_state": {"method": "r²SCAN", "program": "dft", "energy_above_hull_meV_per_atom": 50, "magnetic_order": "none"}, "notes_on_the_results": {"notes": ["In 10²¹ V/m², Vzz comes out as −6.95 (asymmetry 0.60) at Pd. That isn't given as a value, since it's what is left of large parts that cancel, on which our codes have disagreed.", "At Sn and P, a coarser mesh of k-points may change the gradient by up to a quarter, or by 0.04 × 10²¹ V/m² where it is small."]}, "run_times": {"this_property": ["r²SCAN single point with electric field gradients, 2 runs (10 atoms): 12 s (1,024 k-points) and 22 s (13×13×13 k-mesh) on 16 vCPUs (AMD EPYC)."]}}